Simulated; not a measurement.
{"formula": "Na2Ni(SeO4)2·2H2O", "space_group": "P-1", "property": "altermagnetism and spin splitting", "method": {"name": "r²SCAN+U (U = 2.4 eV on Ni)", "program": "dft", "known_error": "Its classing of a given order agreed with a second analysis for all 137 antiferromagnets in our tests, so it is as sure as the calculated order and structure."}, "notes": ["In the calculated order, spins are opposed in all of the Ni–Ni pairs at 5.49 Å and in none at 5.92 Å. The real crystal's pattern can be another.", "The remaining notes are on the crystal's structure and ground state.", "In our tests on oxides of divalent Mn or Ni, the gap in r²SCAN with a U was mostly too narrow, by up to 1.8 eV.", "r²SCAN+U can choose the wrong magnetic order, or give one to a crystal that really has none."], "values": {"is_altermagnet": false, "largest_spin_moment_within_a_sphere_μB": 1.72}, "structure": {"cell": {"a": 5.49, "b": 5.918, "c": 7.148, "alpha": 108.65, "beta": 98.62, "gamma": 107.43}, "sites": [["Na", "2i", 0.3408, 0.7164, 0.2499], ["Ni", "1a", 0, 0, 0], ["H", "2i", 0.0835, 0.1523, 0.7053], ["H", "2i", 0.1385, 0.1245, 0.3886], ["Se", "2i", 0.3313, 0.669, 0.761], ["O", "2i", 0.0704, 0.9602, 0.2699], ["O", "2i", 0.0819, 0.6661, 0.8685], ["O", "2i", 0.2849, 0.367, 0.6285], ["O", "2i", 0.3504, 0.834, 0.617], ["O", "2i", 0.3956, 0.226, 0.0494]], "relaxed_in": "r²SCAN+U (U = 2.4 eV on Ni)", "starting_structure": "a measured one from the Crystallography Open Database"}, "ground_state": {"method": "r²SCAN+U", "program": "dft", "energy_above_hull_meV_per_atom": 0, "magnetic_order": "antiferromagnetic"}, "notes_on_the_results": {"notes": ["It isn't an altermagnet, since a translation takes one spin's atoms to the other's, which makes the two spins' bands the same at every k-point. None of the orders that were searched is one."]}}